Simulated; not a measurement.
{"fragment": "CF2O", "formula": "COF2", "face": "Co(0001)", "about": "Part of a network of reactions for the thermal atomic layer deposition of Co on itself. The slab was cut from the crystal at rev-vdW-DF2's lattice (a = 2.478, c = 4.003 Å), and is 6.0 Å thick, with its lowest 50% of atoms held. It's a magnet in rev-vdW-DF2, with up to 1.7 μB on an atom, and the learned potentials that proposed its structures take no spin. In rev-vdW-DF2's tests of this slab with Cl, CO and an adatom, a finer k-mesh than the energies' moved an energy of adsorption by up to 0.02 eV (1.2%), a wider cell (where the site was the same) by 0.01 eV (0.7%), and more held layers by 0.02 eV (0.9%), where the percentages are of those energies' mean size. r²SCAN+rVV10 makes the clean slab a stronger magnet than rev-vdW-DF2 does (1.80 μB an atom against 1.67), and can stand apart on it: counted from CH₄ and H₂, it puts a C atom 0.67 eV higher, against at most 0.13 on the pure metals without spin.", "method": "Plane-wave PAW DFT. rev-vdW-DF2 made the structures and vibrations, from starts that learned potentials proposed, and r²SCAN+rVV10, optB88-vdW and RPBE are single points on those structures. optB88-vdW is close kin to rev-vdW-DF2, so their agreement shows little, and RPBE has no dispersion, so it binds large fragments too weakly. A star marks what is adsorbed. Each fragment is alone in its cell on a clean face, where a film that grows is crowded and rough. Energies are electronic, with no zero-point energy unless they say so. The slab is Co64, with its lowest 32 atoms held, in a cell of 0.85 nm² by 22.5 Å, with a dipole correction. Its k-mesh is 2×2 shifted for structures and 3×3 shifted for energies, which are extrapolated from a Gaussian smearing of 0.2 eV. Each energy had a search for lower electronic states. rev-vdW-DF2's also tested for a magnet, and the other methods have spin only where it found one. Free molecules and solids were relaxed in rev-vdW-DF2 too, in cells and meshes of their own, and each method has one cutoff for them and the slab. Atoms count as bonded within 1.22 times the sum of their covalent radii plus 0.1 Å, and hollows of different stacking aren't told apart. Wavenumbers are with the slab held still, so by the reduced mass the stretch of a bond to one of its atoms is too low, by up to about half where that atom is much the lighter.", "search": "The learned potential PET-MAD relaxed 112 starts, which were made by docking it at random sites. It then tried 64 changes to the lowest. Another learned potential relaxed 144 more starts. DFT relaxed 2 of the proposed structures.", "known_errors": ["Against 9 binding energies of H, O and small molecules on Ru, Rh and Ir, derived from measurements, the mean absolute error was 0.33 eV (29% of the mean size) in rev-vdW-DF2, 0.49 (43%) in r²SCAN+rVV10, 0.33 (29%) in optB88-vdW and 0.29 (25%) in RPBE. In rev-vdW-DF2, all of them were too strong. RPBE's error is mostly that of NH₃ and two alkanes, which it binds too weakly or not at all. In rev-vdW-DF2, 7 differences between them of over 0.2 eV (0.61 on average) were 25% off, and 100% had the right sign. So rev-vdW-DF2 missed our pass mark (0.2 eV and 25%, with differences under 50% off and 85% right in sign). Trends between faces are barely tested. No measured case had a halogen, a precursor or a large ligand, or was on Mo or a compound.", "A random 75 early fragments were searched again, about three times as hard and from another seed. In rev-vdW-DF2 that found a state over 0.1 eV lower (3% of a mean formation energy) in 6 of them, by at most 0.8 eV. The larger ones among them had had about 50 to 65 starts on PET-MAD, where later ones have 112."], "first_starts_that_became_something_else_on_PET-MAD": {"CFO* + F*": 12, "CO* + 2 F*": 3}, "adsorption_energy_eV": {"reaction": "CF2O(g) → CF2O*", "rev-vdW-DF2": -0.51, "r²SCAN+rVV10": -0.6, "optB88-vdW": -0.56, "RPBE": 0.41, "range": "1.01 eV, 194% of their mean size (0.09 eV without RPBE)", "signs": "differ, but only by RPBE's"}, "formation_energy_eV": {"reaction": "H2O(g) + CH4(g) + 2 HF(g) → CF2O* + 4 H2(g)", "rev-vdW-DF2": 2.25, "r²SCAN+rVV10": 2.4, "optB88-vdW": 2.12, "RPBE": 3.4, "range": "1.28 eV, 50% of their mean size (0.28 eV without RPBE)", "signs": "agree"}, "desorption": {"about": "Whole, by detailed balance with an ideal gas, assuming that every collision sticks with no barrier, on 15 sites a nm². It may react sooner. The adsorbate's atoms vibrate harmonically on a rigid slab, with imaginary modes and those under 50 cm⁻¹ raised to that, which understates the entropy of what is loosely bound.", "°C": [200, 300, 400], "rev-vdW-DF2_zero_point_change_on_adsorbing_eV": -0.02, "free_energy_of_adsorption_at_10_Pa_eV": {"rev-vdW-DF2": [0.73, 0.99, 1.24], "r²SCAN+rVV10": [0.64, 0.89, 1.15], "optB88-vdW": [0.68, 0.94, 1.19]}, "log10_rate_constant_per_s": {"rev-vdW-DF2": [11.8, 12.7, 13.2], "r²SCAN+rVV10": [10.8, 11.8, 12.5], "optB88-vdW": [11.3, 12.2, 12.8], "range": [1.0, 0.9, 0.7]}, "unbound_at_this_structure_or_too_weakly_bound_for_a_rate_in": ["RPBE"]}, "in_rev-vdW-DF2": {"bonded": "O to 2 Co; C to 1 Co", "bonds_to_the_slab_Å": {"O1–Co(s)": [2.02, 2.03], "C2–Co(s)": [1.94]}, "own_bonds_Å": {"O1–C2": 1.36, "C2–F3": 1.38, "C2–F4": 1.38}, "bader_charge_e": -0.82, "bader_charges_e": {"O1": -1.04, "C2": 1.47, "F3": -0.63, "F4": -0.63}, "work_function_eV": {"clean": 5.21, "with_it": 5.71}, "d_band_centre_of_the_bonded_atoms_when_clean_eV": -1.39, "moment_of_the_cell_μB": {"clean": 106.89, "with_it": 106.26}, "largest_move_of_a_slab_atom_Å": 0.09, "wavenumbers_cm-1": "43 100 141 195 198 302 505 521 706 870 928 1022", "poses_and_their_eV_above_it_on_the_structures_mesh": [["O to 2 Co; C to 1 Co", 0.0], ["no bond to the slab", 0.37]], "structure_Å": "O1 0.00 0.00 1.65; C2 1.16 0.67 1.86; F3 2.03 -0.09 2.63; F4 0.93 1.81 2.62; Co(s) 0.37 -1.23 0.08; Co(s) -0.87 0.92 0.08; Co(s) 1.69 0.97 0.02"}, "run_times": ["a search for a fragment's poses with the learned potential PET-MAD (68 atoms): 591 s on 16 vCPUs (Intel Xeon).", "relaxations with a learned potential, and not DFT (68 atoms): 20 s on one shared H100.", "rev-vdW-DF2 relaxation of a slab, 3 runs (64 to 68 atoms): 82 to 219 s each on 16 vCPUs (AMD EPYC, Intel Xeon).", "rev-vdW-DF2 single point on a slab, with a search for lower electronic states, 3 runs (64 to 68 atoms): 138 to 294 s each on 16 vCPUs (AMD EPYC, Intel Xeon).", "r²SCAN+rVV10 single point on a slab, with a search for lower electronic states, 2 runs (64 to 68 atoms): 241 to 1,001 s each on 16 vCPUs (AMD EPYC, Intel Xeon).", "optB88-vdW single point on a slab, with a search for lower electronic states, 2 runs (64 to 68 atoms): 277 to 291 s each on 16 vCPUs (Intel Xeon).", "RPBE single point on a slab, with a search for lower electronic states, 2 runs (64 to 68 atoms): 124 to 201 s each on 16 vCPUs (AMD EPYC).", "rev-vdW-DF2 force constants of an adsorbate by finite differences in the DFT code (68 atoms): 1,016 s on 16 vCPUs (Intel Xeon)."]}